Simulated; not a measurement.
{"formula": "Mn5VO8", "space_group": "C2/m", "property": "band gap and magnetic moments under pressure", "method": {"name": "r²SCAN+U (U = 1.7 eV on Mn and 1 eV on V), from cells of slightly less and more volume with the shape and atoms relaxed, at 0 K", "program": "dft", "known_error": "In our tests of r²SCAN on nine mostly stiff crystals without moments, the gap's dE/d ln V was on average 1.0 eV from the measured one and its dE/dP 7 meV per GPa, though a soft crystal's error per GPa can be many times that, and those tests say nothing of a magnet's slopes."}, "notes": ["The remaining notes are on the crystal's structure and ground state.", "In our tests on oxides of divalent Mn or Ni, the gap in r²SCAN with a U was mostly too narrow, by up to 1.8 eV.", "r²SCAN+U can choose the wrong magnetic order, or give one to a crystal that really has none."], "caution": "Some of these results are doubtful; see the notes after them.", "structure": {"cell": {"a": 19.6, "b": 6.223, "c": 5.392, "beta": 99.6}, "sites": [["Mn", "2a", 0, 0, 0], ["Mn", "2b", 0, 0.5, 0], ["Mn", "4h", 0, 0.2482, 0.5], ["Mn", "4i", 0.367, 0, 0.2396], ["Mn", "8j", 0.1322, 0.2453, 0.2567], ["V", "4i", 0.2137, 0, 0.8043], ["O", "4i", 0.0551, 0, 0.3227], ["O", "4i", 0.1843, 0, 0.086], ["O", "4i", 0.3055, 0, 0.865], ["O", "4i", 0.4294, 0, 0.6044], ["O", "8j", 0.0571, 0.2761, 0.8953], ["O", "8j", 0.1843, 0.2239, 0.6369]], "relaxed_in": "r²SCAN+U (U = 1.7 eV on Mn and 1 eV on V)", "starting_structure": "a calculated one from the Materials Project"}, "values": {"gap_slope_with_pressure_meV_per_GPa": -3.2, "gap_slope_with_log_volume_eV": 0.4, "least_direct_gap_slope_with_log_volume_eV": 0.92, "log_moment_slope_with_log_volume": 0.13, "hydrostatic_bulk_modulus_GPa": 128}, "ground_state": {"method": "r²SCAN+U", "program": "dft", "energy_above_hull_meV_per_atom": 0, "band_gap_eV": 1.32, "magnetic_order": "ferrimagnetic"}, "notes_on_the_results": {"notes": ["With 2% less and more volume (steps of 0.02 in ln V), and the shape and atoms relaxed, in the same magnetic order, the pressure changes by +2.67 and −2.46 GPa, which is a bulk modulus of 128 GPa. Each 1% of volume changes a by 0.34%, b by 0.31% and c by 0.36%, and the angles too.", "The r²SCAN+U gap changes by −10 meV when squeezed and by +6 meV when stretched, so dE/d ln V is 0.40 eV and dE/dP is −3.2 meV per GPa.", "The least direct gap changes by −20 meV when squeezed and by +16 meV when stretched, so its dE/d ln V is 0.92 eV and its dE/dP is −7.2 meV per GPa.", "The integral of the spin density's size, which is 1.65 μB per atom, changes by −0.27% when squeezed and by +0.26% when stretched, so d ln m/d ln V is 0.13. The net moment doesn't change.", "Its elastic constants didn't settle whether the structure is mechanically stable, and these results are for it with its symmetry kept.", "A slope of under 1 eV in the volume is within the method's error, so even its sign is unsure.", "The remaining notes are on the crystal's structure and ground state.", "In rougher runs, whose k-points may differ, another magnetic order has nearly the lowest one's energy, and a gap in r²SCAN+U that is about 0.6 eV narrower."]}, "run_times": {"this_property": ["r²SCAN+U relaxation in a fixed cell, 7 runs (28 atoms, 120 k-points, spin-polarised): from 43 s (2 steps) to 1.9 min (6 steps) on 16 vCPUs (AMD EPYC), summing to 9.0 min.", "r²SCAN+U single point with band energies, 3 runs (28 atoms, 120 k-points, spin-polarised): from 34 s to 54 s (both of those: bands at 58 k-points) on 16 vCPUs (AMD EPYC), summing to 2.2 min.", "Together these used 3.0 vCPU-hours."]}}